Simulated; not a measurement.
{"formula": "In2S3", "space_group": "R-3c", "property": "self-trapping of a carrier as a small polaron", "of": {"carrier": "hole"}, "method": {"name": "r²SCAN supercell at one k-point, searched from several distortions in PBEsol, with the carrier's self-interaction avoided by taking its energy from an orbital of the distorted, neutral cell and its forces from a run with a twentieth of it, and corrected for the cell's size", "program": "VASP 6.6.1, with our DFT code for the permittivities, and pydefect 0.10.1 for the correction", "known_error": "In 34 cases in oxides and halides, of which only three were free holes, it agreed with measurement on whether a carrier traps itself."}, "notes": ["The supercell has 50 atoms, and its images lie 9.6 Å apart. In that cell, at one mean-value k-point, away from Γ, VASP relaxed three starting distortions with PBEsol, in which none bound the hole, and then the likeliest of them with r²SCAN. In r²SCAN, at that k-point, the undistorted cell's highest filled orbital is 94% on S and 6% on In, counting only what lies within spheres about the atoms.", "A starting distortion around a single atom was calculated for S, and for no other element.", "The remaining notes are on the crystal's structure and ground state.", "The measured crystal that matches it was made under high pressure, and may be only metastable at normal pressure.", "A real form can lie above another if it is made at high pressure or temperature. DFT can also misrank two forms, as r²SCAN puts rutile above anatase, and hcp Co above bcc."], "values": {"trapping_energy_eV": 0.0}, "structure": {"cell": {"a": 6.6, "c": 17.729}, "sites": [["In", "12c", 0, 0, 0.1456], ["S", "18e", 0.2996, 0, 0.25]], "relaxed_in": "r²SCAN", "starting_structure": "a measured one from the Crystallography Open Database"}, "ground_state": {"method": "r²SCAN", "program": "our DFT code", "energy_above_hull_meV_per_atom": 21, "magnetic_order": "none"}, "notes_on_the_results": {"notes": ["No self-trapped hole was found. Held on a pair of S that were 3.42 Å apart, it costs 0.31 eV more than a free hole at the valence-band top, and is on the verge of spreading out. So the trapping energy is given as 0. A large polaron, wider than the cell, isn't ruled out.", "The remaining notes are on the crystal's structure and ground state.", "The crystal lies 21 meV per atom above another structure of this formula, a measured one (COD 4000813) in space group I4_1/amd.", "At its size, the gap in r²SCAN is typically 20 to 40% too narrow, by our tests, and can be under half the real one."]}, "run_times": {"this_property": ["Our DFT code, r²SCAN single point (10 atoms, 50 k-points): 3 s on 4 vCPUs (AMD EPYC 9R45).", "Our DFT code, r²SCAN DFPT Γ-point phonons, permittivity and Born charges with their ground state (10 atoms, 100 k-points, 8×8×8 k-mesh for the density and further k-points of its own for the field's response): 2.5 min on 4 vCPUs (Intel Xeon 6975P-C).", "pydefect, finite-size charge corrections, 3 runs: 2 to 5 s each on 4 vCPUs (AMD EPYC), summing to 10 s."]}}